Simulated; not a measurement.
{"formula": "Ba2Ag3Zn4Ga", "space_group": "P-4m2", "property": "optical response and colour of a metal", "method": {"name": "r²SCAN", "program": "dft", "known_error": "In our tests on 21 metals, its reflectance near 633 nm missed the measured one by 4 percentage points in the median, but by 19 to 28 in copper, TiN and AuAl₂, and in an earlier test by 38 in VN."}, "notes": ["The spectrum is that of independent particles, without local fields or spin–orbit coupling. The free electrons' damping isn't calculated, but taken as 0.1 eV. The transitions between bands are smeared by 0.1 eV, and their lifetimes, which would smooth peaks and dips, are left out.", "A reflectance is a flat surface's at normal incidence, and the colour is that of its mirror reflection in daylight. They and ε are means over polarisations. The film is free-standing and has that mean ε, and the sunlight is AM1.5G. The sphere is far smaller than the wavelength, and a value for a range is a mean over photon energy.", "r²SCAN puts the filled d bands of Ag too high, so any transitions from them begin too low, in a true metal by some tenths of an eV.", "The lowest plasmon is taken as the first energy at which ε₁ rises through zero with an ε₂ under 2, or under 5 if that zero is sharp. The strongest peak of energy loss can lie far higher. Over 8 eV ε₁ often grazes zero, so the plasmon can be many eV wide, and another zero could have counted. Its energy hasn't been tested against measurement."], "values": {"unscreened_plasma_energy_of_free_electrons_eV": 3.87, "least_unscreened_plasma_energy_over_polarisations_eV": 2.94, "polarisation_of_plasmon_and_onset": "across c", "lowest_plasmon_eV": 9.46, "interband_onset_eV": null, "reflectance_percent": {"450 nm": 66, "550 nm": 71, "633 nm": 71, "650 nm": 72}, "permittivity_at_633_nm": {"ε1": -15, "ε2": 16}, "interband_ε2": {"0.5 eV": 89, "0.75 eV": 61, "1 eV": 43, "1.25 eV": 35, "1.5 eV": 28, "2 eV": 15, "3 eV": 5.1, "5 eV": 4.1}, "plasmonic_quality_−ε1/ε2_at_633_nm": 0.9, "colour_CIELAB": {"L*": 87, "a*": -2, "b*": 3, "C*": 4}, "sunlight_absorbed_by_an_opaque_piece_percent": 29, "daylight_through_a_10_nm_film_percent": 28, "width_of_hyperbolic_range_eV": 0.0, "absorption_of_a_small_sphere_in_water_um2_per_um3": {"400 to 700 nm": 22, "700 to 1350 nm": 4.0}, "mean_interband_ε2_from_800_to_2500_nm": 47}, "structure": {"cell": {"a": 4.638, "c": 10.698}, "sites": [["Ba", "2g", 0, 0.5, 0.247], ["Ag", "1a", 0, 0, 0], ["Ag", "2g", 0, 0.5, 0.6245], ["Zn", "1c", 0.5, 0.5, 0.5], ["Zn", "1d", 0, 0, 0.5], ["Zn", "2g", 0, 0.5, 0.8795], ["Ga", "1b", 0.5, 0.5, 0]], "relaxed_in": "r²SCAN", "starting_structure": "a calculated one from the Alexandria database"}, "ground_state": {"method": "r²SCAN", "program": "dft", "energy_above_hull_meV_per_atom": 63, "magnetic_order": "none"}, "notes_on_the_results": {"notes": ["The free electrons' plasma energy is 3.87 eV (4.3 across c and 2.9 along c). The plasmon is given for light polarised across c, where the crystal conducts best. With the transitions between bands, the lowest plasmon lies at 9.46 eV, where that polarisation's ε₁ rises through zero and ε₂, with the free electrons' part, is 1.2.", "Up to 8 eV, the mean ε₂ of the transitions between bands has local peaks of 5.1 at 3.9 eV and 5.0 at 5.2 eV. For light polarised across c, the ε₂ of the transitions between bands is already over 1 at 0.3 eV, the lowest energy that is looked at, so no onset is given. A clear window, in which it stays under 1 just above the plasmon, is looked for only where the plasmon lies under 5 eV.", "At 633 nm, depending on the polarisation, it reflects 73% across c and 68% along c, a contrast of 5 points.", "Between 0.5 and 5 eV, a small sphere of it in water absorbs with its most prominent peak at 4.68 eV, where its cross-section for each volume is 100 μm² per μm³ and ε is −1.3 + 3.6i. The sphere's plasmon needs ε₁ near −3.5 and a small ε₂.", "From 3.57 eV to 3.76 eV, ε₁ is negative for one polarisation and positive for another. But to count as hyperbolic it has to be larger in size than ε₂ in both, and no such range is 0.05 eV wide. Within that stretch it comes nearest at 3.68 eV, where ε is −2.8 + 3.3i across c and 0.58 + 6.8i along c."]}, "run_times": {"this_property": ["r²SCAN single point with independent-particle optics (10 atoms, 256 k-points, 128-point k-mesh for the optics, 147 bands, k·p interpolation between the k-points): 2.1 min on 4 vCPUs (AMD EPYC)."]}}